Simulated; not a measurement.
{"property": "migration barrier, by several methods", "host": "BN", "host_structure": "hexagonal", "defect": "interstitial Na", "charge": 1, "unpaired_electrons": 0, "definition": "The highest point of the lowest path that was found on which the guest can travel without end in at least one direction, counted from the defect's lowest form (a form is a relaxed local minimum), at a fixed charge and spin. As for diffusion in equilibrium, the path needn't pass through that form, though a guest that starts there has to get out of it first. The guest may take a host atom's site while that atom stays beside it (within 3.3 Å for the lowest form, unless the path has a lower one, and about 4.7 Å on the way, or 0.3 Å more in the larger cell). It leaves out the energy to form the defect, and any trapping at others. That path is r²SCAN's, for travel within the (0 0 1) plane. Only this charge was tried. It needn't be the stable one at a given Fermi level.", "in_every_method": "The structures are r²SCAN's, in fixed supercells on the host's measured lattice (Wyckoff, Crystal Structures, volume 1, 1963), and the other methods' values are at those. A method shares the doubts of those that it builds on. There is no zero-point, thermal or spin–orbit term, and the two functionals have no added dispersion term. The values are for supercells with no spin polarisation, and a state with opposite moments on two parts of the defect can be lower. A charged cell has a uniform background, and no correction, which would nearly cancel in a barrier.", "check_against_measurements": "Only the two functionals were set against measurements of anything like this defect. The search can miss a lower form or path, which no later method would mend, and a measured barrier can include trapping or be along a harder direction.", "methods": [{"method": "r²SCAN", "program": "dft", "how": "Plane-wave PAW DFT, on the host's measured lattice (Wyckoff, Crystal Structures, volume 1, 1963), with the supercell fixed and all atoms free, but for one far atom in each layer, whose two coordinates along the layer were fixed to keep the layers in register. Forms were relaxed from many starts and joined by climbing-image elastic bands, in r²SCAN at 420 eV, in 128 sites with one mean-value k-point. The search then went on from its low forms and hops in 432 sites with the Γ point. In all it took 36 relaxations and 15 bands in r²SCAN. r²SCAN's barrier is from single points on the deciding structures, at 520 eV with one mean-value k-point. Those runs were made earlier, and aren't among the times below.", "known_error": "It missed 10 loosely measured barriers of interstitials, most in nitrides, by 0.43 eV on average (at worst 1.15 too low).", "barrier_eV": 0.36}, {"method": "HSE06", "program": "dft", "how": "r²SCAN's value, plus the change from r²SCAN to HSE06 in self-consistent single points, in 128 sites at 520 eV with one mean-value k-point.", "known_error": "With its own structures it did about as well as r²SCAN on those.", "barrier_eV": 0.37}, {"method": "RPA+ on r²SCAN's orbitals", "program": "dft", "how": "r²SCAN's value, plus the change from r²SCAN to exact exchange with random-phase correlation and a local short-range correction, evaluated once on r²SCAN's orbitals. That is for the whole cell of 128 sites at 500 eV, without the cores' correlation, at the one k-point (½, ½, 0).", "known_error": "It wasn't checked on this sort of defect, and was no nearer than r²SCAN to other guests' measured barriers. Another k-point moved its change by up to 0.24 eV in a test with a small gap, and by 0.03 or less in four others.", "barrier_eV": 0.32, "each_run_with_its_scf": ["14.3 minutes on 32 vCPUs, with 20 GiB", "14.9 minutes on 32 vCPUs, with 20 GiB"]}, {"method": "RPA+ on HSE06's orbitals", "program": "dft", "how": "HSE06's value, plus the change from HSE06 to exact exchange with random-phase correlation and a local short-range correction, evaluated once on HSE06's orbitals. That is for the whole cell of 128 sites at 500 eV, without the cores' correlation, at the one k-point (½, ½, 0).", "known_error": "It wasn't checked on this sort of defect, and was no nearer than r²SCAN to other guests' measured barriers. Other k-points moved its change by up to 0.05 eV in five hops in Si and Ge.", "barrier_eV": 0.32, "each_run_with_its_scf": ["16.1 minutes on 32 vCPUs, with 24 GiB", "19.6 minutes on 32 vCPUs, with 24 GiB"]}, {"method": "CCSD(T) embedded in RPA+", "program": "dft", "how": "The value in RPA+ on HSE06's orbitals, plus the change when coupled cluster with singles, doubles and perturbative triples replaces it for 56 electrons on and around 1 Na, 6 N and 6 B, in the same cell and at the same k-point. It keeps about 8 to 11 virtual natural orbitals for each occupied one, with an MP2 correction for more. The rest of the crystal stays in RPA+.", "known_error": "It wasn't checked on this sort of defect, and was no nearer than r²SCAN to other guests' measured barriers. A larger region or more virtual orbitals moved it by up to 0.03 eV in five simple closed-shell hops.", "barrier_eV": 0.33, "each_run_with_its_scf_and_rpa": ["40.4 minutes on 32 vCPUs, with 34 GiB", "43.2 minutes on 32 vCPUs, with 34 GiB"]}], "warnings_in_those_runs": {"correlation_precision": "With these settings, the correlated method runs partly below double precision."}, "structures": {"about": "r²SCAN's places in the smaller cell, in Å, of the atoms near the change, at the minimum and then at the saddle, where like atoms are paired by nearness. The saddle needn't lie beside the minimum, so the arrows needn't show a single hop, and an atom's periodic image may be nearer to the guest than the place that is shown. A star marks CCSD(T)'s region.", "unit_cell_ang": [[2.504, 0.0, 0.0], [-1.252, 2.169, 0.0], [0.0, 0.0, 6.661]], "supercell_ang": [[10.016, 0.0, 0.0], [-5.008, 8.674, 0.0], [0.0, 0.0, 13.322]], "atoms": ["Na* 0.00 0.00 0.00 → 1.25 0.02 0.00", "N* 1.25 0.72 -1.96 → 1.25 0.73 -2.14", "N* 1.25 -0.72 1.96 → 1.25 -0.73 2.14", "B* 1.27 0.73 2.01 → 1.25 0.73 2.18", "B* 1.27 -0.73 -2.01 → 1.25 -0.73 -2.17", "N* -1.25 -0.72 1.96 → -1.25 -0.73 1.89", "N* 0.00 -1.45 -1.96 → 0.00 -1.44 -1.97", "N* -1.26 0.72 -1.96 → -1.25 0.73 -1.89", "N* 0.00 1.45 1.96 → 0.00 1.44 1.98", "B* 0.00 -1.47 2.01 → -0.01 -1.47 2.01", "B* -1.27 0.73 2.01 → -1.26 0.72 1.91", "B* 0.00 1.47 -2.01 → -0.01 1.46 -2.01", "B* -1.27 -0.73 -2.01 → -1.26 -0.72 -1.90", "N 2.51 1.45 1.88 → 2.50 1.44 1.98", "N 2.50 -1.45 -1.88 → 2.50 -1.44 -1.97", "B 2.51 1.45 -1.86 → 2.51 1.46 -2.01", "B 2.51 -1.45 1.85 → 2.51 -1.47 2.01", "N 3.75 0.72 -1.79 → 3.75 0.73 -1.89", "N 3.75 -0.72 1.79 → 3.75 -0.73 1.89", "B 3.76 0.72 1.81 → 3.76 0.72 1.91", "B 3.76 -0.72 -1.82 → 3.76 -0.72 -1.90"]}, "run_times": ["r²SCAN single point, in the DFT code, 2 runs (129 atoms): 8 to 9 s each on 16 vCPUs (AMD EPYC).", "HSE06 single point, in the DFT code, 2 runs (129 atoms): 37 s each on 16 vCPUs (AMD EPYC).", "RPA+ single point on r²SCAN's orbitals, in the DFT code, 2 runs (129 atoms): 861 to 894 s each on 32 vCPUs (AMD EPYC).", "RPA+ single point on HSE06's orbitals, in the DFT code, 2 runs (129 atoms): 967 to 1,178 s each on 32 vCPUs (AMD EPYC).", "CCSD(T) within RPA+ single point on HSE06's orbitals, in the DFT code, 2 runs (129 atoms): 2,425 to 2,592 s each on 32 vCPUs (AMD EPYC)."]}